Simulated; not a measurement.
{"formula": "CaFe2O4", "space_group": "Pnma", "property": "magnetic ground state among collinear orders", "method": {"name": "r²SCAN+U (U = 2.5 eV on Fe)", "program": "dft", "known_error": "On oxides and halides with a U in our tests, it told rightly whether a magnet has a net moment or is an antiferromagnet in 158 of 184, missed measured ordered moments by 0.3 μB on average, and gave an order to 10 of 11 that really have none."}, "notes": ["The moments are spins alone, and a site's is that within a sphere whose radius is about 0.4 of its atom's shortest bond.", "A label such as Fe1 counts that element's sites, in the structure's order.", "In our tests on oxides, the gap in r²SCAN with a U missed measured ones by 0.5 eV on average, and was about as often too wide as too narrow."], "caution": "Some of these results are doubtful; see the notes after them.", "structure": {"cell": {"a": 9.228, "b": 3.021, "c": 10.714}, "sites": [["Ca", "4c", 0.2436, 0.25, 0.1545], ["Fe", "4c", 0.0663, 0.25, 0.3877], ["Fe", "4c", 0.082, 0.25, 0.895], ["O", "4c", 0.0822, 0.25, 0.5737], ["O", "4c", 0.2927, 0.25, 0.8366], ["O", "4c", 0.3803, 0.25, 0.5243], ["O", "4c", 0.476, 0.25, 0.2825]], "relaxed_in": "r²SCAN+U (U = 2.5 eV on Fe)", "starting_structure": "a calculated one from the Materials Project"}, "values": {"magnetic_order": "ferrimagnetic", "kind_of_order_is_decided_in_this_method": true, "net_moment_μB_per_formula_unit": 0.0, "site_moments_μB": {"Fe1": 3.96, "Fe2": -3.97, "O1": 0.29, "O2": 0.1, "O3": -0.28, "O4": -0.12}, "list_of_orders": [{"order": "the ground state's order (spins opposed in none of the Fe1–Fe1 pairs at 3.03 Å, none at 3.08 Å, none of the Fe2–Fe2 pairs at 3.09 Å, all of the Fe1–Fe2 pairs at 3.59 Å and all at 3.68 Å)", "energy_meV_per_magnetic_atom": -91}, {"order": "spins opposed in none of the Fe1–Fe1 pairs at 3.03 Å, all at 3.08 Å, all of the Fe2–Fe2 pairs at 3.09 Å, all of the Fe1–Fe2 pairs at 3.59 Å and all at 3.68 Å", "energy_meV_per_magnetic_atom": -84}, {"order": "spins opposed in none of the Fe1–Fe1 pairs at 3.03 Å, none at 3.08 Å, all of the Fe2–Fe2 pairs at 3.09 Å, half of the Fe1–Fe2 pairs at 3.59 Å and all at 3.68 Å", "energy_meV_per_magnetic_atom": -73}, {"order": "spins opposed in all of the Fe1–Fe1 pairs at 3.03 Å, half at 3.08 Å, half of the Fe2–Fe2 pairs at 3.09 Å, half of the Fe1–Fe2 pairs at 3.59 Å and half at 3.68 Å", "energy_meV_per_magnetic_atom": -45}, {"order": "parallel spins", "energy_meV_per_magnetic_atom": 0}]}, "measured": ["The measured magnetic order is antiferromagnetic, in two patterns that coexist, by neutron diffraction, on a single crystal (Stock et al., arXiv:1606.04243, 2016).", "A real order can be non-collinear, or repeat over a longer distance than any of the few arrangements that are calculated."], "ground_state": {"method": "r²SCAN+U", "program": "dft", "energy_above_hull_meV_per_atom": 0}, "notes_on_the_results": {"notes": ["By their coarse meshes of k-points, the list's energies can be several meV off.", "Its opposed Fe moments are equal, as in an antiferromagnet, and it counts as ferrimagnetic only because no symmetry relates their sites. Spins are parallel out to 3.10 Å, and opposed in all of the Fe1–Fe2 pairs at 3.58 Å and in all at 3.65 Å.", "This is the lowest state found from 55 collinear starts. The list's distances and energies, per Fe, are from rougher runs with fewer k-points, on the structure relaxed from parallel spins. With the two compared states relaxed and with the full k-points, this state lies 96 meV per Fe below parallel spins. The list leaves out further states, from −72 up."]}}